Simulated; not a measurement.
{"formula": "AgNpBr5", "space_group": "C2/c", "property": "relaxed structure and formation energy", "method": {"name": "r²SCAN+rVV10", "program": "dft", "known_error": "On compounds of Pa to Cm in our tests, with or without rVV10, it missed over 50 measured formation enthalpies by 0.07 to 0.08 eV per atom and 147 volumes by 2.2% on average."}, "notes": ["A learned potential took the relaxation's first steps, and DFT finished it. No distortion of lower symmetry was looked for, except any that an order of spins or orbitals brings, so the crystal may be unstable against one.", "The values with spin–orbit coupling rest on a further run, with no atom moved and the spins started along c. All the others leave it out. With Pa to Cm we haven't tested the coupling's effect on the formation energy against measurement, and it can differ much between functionals and between programs.", "The hull is built from a list of measured and predicted phases of these elements, in the same method. Most of those were relaxed by a learned potential and then loosely by DFT, which in a few left the potential's cell as it was.", "In our tests the cohesive energies of 22 transition metals missed by 0.4 eV per atom on average, and a compound carries its elements' errors in proportion.", "In our tests the cohesive energies of Th to Cm missed by up to 1 eV per atom.", "A label such as Br1 counts that element's sites, in the structure's order.", "The formation energy is relative to fcc Ag, α-Np and solid Br₂.", "Our list of phases has no other structure of this formula, so none was compared.", "A partly filled 5f shell has several states in r²SCAN, and a calculation can end in one that is up to 0.1 eV per atom above the lowest, with another gap and another ranking of the magnetic orders.", "The moments on neptunium are the spins alone, without the orbital moment, which opposes the spin and is usually as large or larger. The real moments on neptunium, and their order, may be quite different, or they may vanish.", "Neptunium has no stable isotope, so this crystal is radioactive.", "r²SCAN+rVV10 can choose the wrong magnetic order, or give one to a crystal that really has none."], "caution": "Some of these results are doubtful; see the notes after them.", "values": {"formation_energy_eV_per_atom": -1.232, "energy_above_hull_meV_per_atom": 46, "cohesive_energy_eV_per_atom": 3.45, "band_gap_eV": 1.26, "gap_is_direct": false, "least_direct_gap_eV": 1.27, "density_g_per_cm3": 5.34, "volume_Å3_per_atom": 33.08, "magnetic_order": "antiferromagnetic", "kind_of_order_is_decided_in_this_method": false, "net_moment_μB_per_formula_unit": 0.0, "formation_energy_with_spin_orbit_eV_per_atom": -1.224, "band_gap_with_spin_orbit_eV": 1.2, "dimensions_of_bonding": 3, "is_polar": false, "nearest_neighbours_Å": {"Ag–Br": 2.61, "Np–Br": 2.71}, "neighbours": {"Ag": "4 Br (2 at 2.61 and 2 at 2.84 Å) [AgBr₄, with angles of 85, 88, 108 and 160°]", "Np": "6 Br (2 at 2.71, 2 at 2.75 and 2 at 2.85 Å) [NpBr₆ octahedron, angles 87 to 93°]", "Br1": "2 Np at 2.85 Å (160° apart)", "Br2": "1 Np at 2.71 Å and 1 Ag at 2.84 Å", "Br3": "1 Ag at 2.61 Å and 1 Np at 2.75 Å"}, "lowest_mixture_of_other_formulas": [{"formula": "Ag2NpBr6", "space_group": "R-3", "share_of_atoms": 0.643, "formation_energy_eV_per_atom": -1.099, "structure_is_from": "Alexandria"}, {"formula": "NpBr4", "space_group": "I4_1/a", "share_of_atoms": 0.357, "formation_energy_eV_per_atom": -1.599, "structure_is_by_analogy": true}], "energy_above_that_mixture_meV_per_atom": 46}, "structure": {"cell": {"a": 10.503, "b": 9.093, "c": 10.83, "beta": 116.43}, "sites": [["Ag", "4e", 0, 0.0937, 0.25], ["Np", "4c", 0.25, 0.25, 0], ["Br", "4e", 0, 0.6954, 0.25], ["Br", "8f", 0.1067, 0.3243, 0.1456], ["Br", "8f", 0.1873, 0.0432, 0.5035]], "relaxed_in": "r²SCAN+rVV10", "before_relaxation": {"source": "a calculated one from the Alexandria database", "space_group": "C2/c", "cell": {"a": 10.95, "b": 10.51, "c": 10.909, "beta": 119.12}, "sites": [["Ag", "4e", 0, 0.1284, 0.25], ["Np", "4c", 0.25, 0.25, 0], ["Br", "4e", 0, 0.6819, 0.25], ["Br", "8f", 0.1204, 0.3033, 0.1552], ["Br", "8f", 0.1768, 0.0024, 0.4829]]}}, "notes_on_the_results": {"notes": ["The lowest orders that were compared lie within 1 meV per magnetic atom of each other, so in this method the crystal would order only below about 10 K, if at all, unless other pairs of spins couple more strongly.", "The crystal's relaxation moved far from the starting structure.", "Through its 4 Br, Ag shares corners with 4 Np. Through its 6 Br, Np shares corners with 4 Ag and 2 Np (Np–Br–Np 160°).", "The magnetic order is undecided, since the lowest states are too close to rank with confidence.", "The gap depends on the order: in r²SCAN+rVV10 and on the same k-points, another state, with a net moment of 3.0 μB per formula unit, has a gap that is 0.17 eV narrower.", "The band gap is indirect, from the zone-boundary point k = (0.5, 0.5, 0) to the zone-boundary point k = (1, 0, −0.5). The least direct gap lies at the zone-boundary point k = (0.5, 0.5, 0). r²SCAN puts the filled 5f levels of neptunium too high and the empty ones too low, so the real gap may be much wider than r²SCAN's, as it was by 1.5 to 2 eV in our tests of three dioxides. Here k is in the reciprocal axes of the conventional cell."]}, "run_times": {"relaxation_and_ground_state": ["The learned potential PET-OMat, first guess at the structure, which DFT may not use (14 atoms): 8 s on 4 vCPUs (AMD EPYC).", "r²SCAN+rVV10 single point, 16 runs (spin-polarised): from 28 s (14 atoms, 18 k-points, light settings) to 6.5 min (28 atoms, 24 k-points, light settings) on 16 vCPUs, summing to 25 min.", "r²SCAN+rVV10 single point, 5 runs (14 atoms, light settings): from 2.2 min (16 k-points, spin-polarised) to 3.5 min (18 k-points, spin-polarised) on 4 vCPUs (Intel Xeon), summing to 14 min.", "r²SCAN+rVV10 relaxation, 2 runs (14 atoms, spin-polarised): 1.7 min (30 k-points, 2 steps) and 7.2 min (3×3×3 k-mesh, 18 steps) on 16 vCPUs (Intel Xeon).", "r²SCAN+rVV10 single point with band energies, 3 runs (14 atoms, spin-polarised): from 82 s (18 k-points, bands at 14 k-points) to 3.9 min (98 k-points, bands at 71 k-points) on 16 vCPUs (Intel Xeon), summing to 8.9 min.", "r²SCAN+rVV10+SOC single point with band energies (14 atoms, 18 k-points, bands at 14 k-points): 5.3 min on 16 vCPUs (Intel Xeon).", "Together these used 14 vCPU-hours."]}}